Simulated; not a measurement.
{"formula": "Y3Ga3Al2", "space_group": "Cmcm", "property": "plasma frequency and Fermi velocity", "method": {"name": "r²SCAN", "program": "The DFT code and BoltzTraP2 26.3.1", "known_error": "In our tests on 28 metals, its plasma frequencies missed the measured ones by 13% in the median and were mostly too high, most of all in the magnets Fe and FeSn, at 1.7 and 2.6 times the measured."}, "notes": ["BoltzTraP2 interpolated the bands from 303 irreducible k-points. The sums over the Fermi surface are at 300 K, without spin–orbit coupling. The plasma frequency is Drude's, unscreened. All electrons are taken to have one mean free path λ, which isn't calculated. Correlations that make electrons heavier are left out.", "These are the figures of the magnetic order that is given, and can change much with that order."], "caution": "The crystal's structure or ground state is in some doubt; see the notes after the results.", "structure": {"cell": {"a": 4.298, "b": 10.946, "c": 14.471}, "sites": [["Y", "4c", 0, 0.1411, 0.25], ["Y", "8f", 0, 0.4268, 0.1147], ["Ga", "4c", 0, 0.8502, 0.25], ["Ga", "8f", 0, 0.1104, 0.0406], ["Al", "8f", 0, 0.2809, 0.5956]], "relaxed_in": "r²SCAN", "starting_structure": "a calculated one from the Alexandria database"}, "values": {"plasma_frequency_eV": 2.38, "rms_fermi_velocity_1e5_m_per_s": 3.07, "resistivity_times_mean_free_path_1e-16_ohm_m2": 28.9, "lowest_plasma_frequency_eV": 1.98, "highest_plasma_frequency_eV": 2.91, "resistivity_times_mean_free_path_along_best_axis_1e-16_ohm_m2": 20.1, "resistivity_times_mean_free_path_along_worst_axis_1e-16_ohm_m2": 40.1, "spin_polarisation_of_current_percent": 8}, "ground_state": {"method": "r²SCAN", "program": "dft", "energy_above_hull_meV_per_atom": 24, "magnetic_order": "ferromagnetic", "kind_of_order_is_decided_in_this_method": false}, "notes_on_the_results": {"notes": ["The plasma frequency is 2.91 eV along c, 2.15 along a and 1.98 along b, with a root mean square of 2.38.", "The resistivity times λ is 20.1 × 10⁻¹⁶ Ω m² along c, 34.4 along a and 40.1 along b, with a harmonic mean of 28.9.", "The mean plasma frequency is 1.75 eV for the majority spin and 1.62 eV for the minority spin, which add in squares. In these sums the two spins have 0.24 and 0.24 states per eV and atom, with root-mean-square velocities of 3.19 and 2.95 × 10⁵ m/s. With one relaxation time, the current's spin polarisation is 8%, in favour of the majority spin.", "The remaining notes are on the crystal's structure and ground state.", "The magnetic order is undecided, since the lowest states are too close to rank with confidence. DFT often gives a metal weak moments that the real one lacks, so this one's may not be real."]}, "run_times": {"this_property": ["r²SCAN single point with band energies, 5 runs (16 atoms, 300 k-points, spin-polarised): from 47 s (bands at 60 k-points) to 97 s (bands at 320 k-points) on 16 vCPUs (AMD EPYC), summing to 5.9 min.", "BoltzTraP2, band interpolation and Boltzmann transport, 3 runs (16 atoms): from 3 s (19 bands, 60 irreducible k-points) to 5 s (20 bands, 303 irreducible k-points) on 4 vCPUs (AMD EPYC), summing to 12 s.", "Together these used 95 vCPU-minutes."]}}